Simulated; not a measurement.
{"formula": "CaBi4Si3O13", "space_group": "P6_3", "property": "lattice thermal conductivity", "of": {"temperature_K": 300}, "method": {"name": "the phonons' Boltzmann equation with three-phonon, four-phonon and isotope scattering, and wave-like tunnelling between branches, on forces from r²SCAN", "program": "The DFT code, phono3py 4.13 and FourPhonon 1.3, with our own scripts for the force constants", "known_error": "In our test of r²SCAN near 300 K on 7 crystals with such strongly damped phonons, it was typically a factor of 1.4 from the measured value, and mostly too low."}, "notes": ["The crystal is taken as perfectly ordered, and any mixing of its elements on one kind of site, as in a solid solution, would usually lower the conductivity, and greatly if their masses differ widely.", "The conductivity is a mean over directions, for the perfect lattice as it is at 0 K, whether or not that survives to this temperature.", "The force constants were fitted to the forces in 48 randomly displaced supercells, with Born charges found by perturbation theory with r²SCAN.", "The strongest bonds set the cubic forces' share, which says little of a loosely held atom.", "The carriers' medians are weighted by the heat that each mode carries, and that of the free path needn't be the product of the other two. These medians follow whichever modes still carry the heat, so more scattering can raise them.", "Branches are counted from the lowest at each wavevector.", "The phonons' mesh has 125 wavevectors, and a listed mode's share of the heat is that of all its equivalent wavevectors together. The modes nearest Γ also stand for the longer waves that the mesh misses, so their shares, and those of the lowest frequencies, depend on the mesh. The four-phonon rates are sampled at random, so the lifetime and share of a mode that is scattered mostly that way can be far off.", "Tunnelling between branches is in the conductivity, and is left out of the shares of the heat and of the medians.", "An element's sites are numbered in the order in which the structure lists them.", "Wavevectors q are in the reciprocal axes of the conventional cell.", "The vibrations are calculated without spin–orbit coupling, which can shift them with such heavy atoms.", "The remaining notes are on the crystal's structure and ground state.", "With spin–orbit coupling a gap in r²SCAN is usually too narrow, so it needn't be nearer the real one than the gap without."], "caution": "Some of these results are doubtful; see the notes after them.", "values": {"conductivity_W_per_m_K": 1.0, "conductivity_by_axis_W_per_m_K": {"a": 1.0, "b": 1.0, "c": 0.98}, "isotopically_pure_conductivity_W_per_m_K": 1.0, "conductivity_in_100_nm_grains_W_per_m_K": 0.97, "conductivity_by_axis_within_one_100_nm_grain_W_per_m_K": {"a": 1.0, "b": 1.0, "c": 0.92}, "frequency_below_which_heat_is_carried_in_100_nm_grains_cm-1": {"50%": 44, "90%": 366}, "percent_of_heat_by_the_lowest_three_branches_in_100_nm_grains": 59, "lattice_thermal_diffusivity_mm2_per_s": 0.44, "isochoric_heat_capacity_MJ_per_m3_K": 2.27, "heat_carriers": {"median_free_path_nm": 7.1, "median_speed_km_per_s": 1.9, "median_lifetime_ps": 2.6, "percent_of_heat_capacity_that_carries_half_the_heat": 0.48}, "frequency_below_which_heat_is_carried_cm-1": {"50%": 43, "90%": 345}, "percent_of_heat_by_frequency_cm-1": {"0 to 50": 63, "50 to 100": 13, "100 to 150": 4, "150 to 200": 4, "200 to 250": 3, "250 to 300": 1, "300 to 350": 1, "350 to 400": 3, "400 to 450": 2, "450 to 500": 1, "over 500": 4}, "percent_of_heat_by_branch": {"1": 19, "2": 29, "3": 15, "4": 1, "5": 1, "6": 2, "7 to 126": 33}, "modes_that_carry_the_most_heat": [{"branch": 2, "at": "q = (1/5, 0, 1/5)", "equivalent_wavevectors": 12, "frequency_cm-1": 32, "speed_km_per_s": 2.2, "lifetime_ps": 6.7, "percent_of_heat": 11.2}, {"branch": 3, "at": "q = (0, 0, 1/5)", "equivalent_wavevectors": 2, "frequency_cm-1": 45, "speed_km_per_s": 3.9, "lifetime_ps": 6.4, "percent_of_heat": 7.2}, {"branch": 1, "at": "q = (1/5, 0, 0)", "equivalent_wavevectors": 6, "frequency_cm-1": 19, "speed_km_per_s": 2.3, "lifetime_ps": 7.9, "percent_of_heat": 6.7}, {"branch": 2, "at": "q = (0, 0, 1/5)", "equivalent_wavevectors": 2, "frequency_cm-1": 23, "speed_km_per_s": 2.4, "lifetime_ps": 14, "percent_of_heat": 5.9}, {"branch": 3, "at": "q = (1/5, 0, 0)", "equivalent_wavevectors": 6, "frequency_cm-1": 36, "speed_km_per_s": 3.8, "lifetime_ps": 2.6, "percent_of_heat": 5.8}, {"branch": 2, "at": "q = (1/5, 0, 0)", "equivalent_wavevectors": 6, "frequency_cm-1": 22, "speed_km_per_s": 2.4, "lifetime_ps": 6.1, "percent_of_heat": 5.5}, {"branch": 1, "at": "q = (1/5, 0, 1/5)", "equivalent_wavevectors": 12, "frequency_cm-1": 29, "speed_km_per_s": 1.9, "lifetime_ps": 3.9, "percent_of_heat": 4.7}, {"branch": 1, "at": "q = (1/5, 1/5, 0)", "equivalent_wavevectors": 6, "frequency_cm-1": 32, "speed_km_per_s": 1.9, "lifetime_ps": 5.3, "percent_of_heat": 2.5}], "heat_capacity_weighted_anharmonic_linewidth_percent_of_frequency": 6.8, "cubic_forces_at_classical_thermal_displacements_percent_of_harmonic": 14, "four_phonon_percent_of_heat_carrying_phonons_scattering": 30, "tunnelling_percent_of_conductivity": 65}, "structure": {"cell": {"a": 9.638, "c": 7.073}, "sites": [["Ca", "2b", "1/3", "2/3", -0.0031], ["Bi", "2b", "1/3", "2/3", 0.4762], ["Bi", "6c", 0.0167, 0.2409, 0.7284], ["Si", "6c", 0.0259, 0.6194, 0.7608], ["O", "2a", 0, 0, 0.1712], ["O", "6c", 0.0759, 0.7428, 0.9411], ["O", "6c", 0.0928, 0.7469, 0.5828], ["O", "6c", 0.1272, 0.5265, 0.7651], ["O", "6c", 0.1649, 0.5032, 0.2512]], "relaxed_in": "r²SCAN", "starting_structure": "a guess, made by putting other elements into another crystal's structure, and relaxing or resizing it with learned potentials"}, "ground_state": {"method": "r²SCAN", "program": "dft", "energy_above_hull_meV_per_atom": 9, "magnetic_order": "none"}, "notes_on_the_results": {"notes": ["The conductivity would be 19% higher without four-phonon scattering, and unchanged in the relaxation-time approximation.", "Our own correction for the longest sound waves, which phono3py's mesh samples poorly, gives 7% of the conductivity.", "The grains' walls are taken to scatter every phonon. The conductivity in grains includes 0.66 W/(m K) of tunnelling, which was calculated again with the walls' scattering added to the modes' widths. The values by axis within one grain include tunnelling.", "Tunnelling isn't calculated again for the mean values without four-phonon scattering and with one isotope of each element, but is held at 0.66 W/(m K).", "By the fitted force constants, the lowest optical mode at Γ is 38 cm⁻¹, with 47% of its kinetic energy on Bi (31% on Bi1 and 17% on Bi2), 37% on O (14% on O2 and 11% on O3) and 12% on Ca; and the lowest mode of the waves that double the cell, at M, is 34 cm⁻¹, with 69% of its kinetic energy on Bi (45% on Bi2 and 24% on Bi1) and 26% on O. Under 40 cm⁻¹ the fit can be off by tens of cm⁻¹, and can hide a weak instability. A mode can be low because its atoms are heavy, so these shares needn't show which atom is held most loosely.", "At 300 K its phonons are strongly damped. Heat then also shifts their frequencies, which is left out, and can change the value by a third or more.", "A separate calculation of its harmonic spectrum, by frozen waves, found no imaginary mode at its own wavevectors.", "The remaining notes are on the crystal's structure and ground state.", "The ground state's band edges weren't searched for again with spin–orbit coupling, so its gap with that may be too wide.", "Without spin–orbit coupling, a wide gap in r²SCAN of an oxide of Bi is typically within about 10% of the measured edge of absorption."]}, "run_times": {"this_property": ["Drawing of randomly displaced supercells: 5 s on 4 vCPUs (AMD EPYC).", "r²SCAN single point, 52 runs: from 8 s (126 atoms, 2 k-points) to 77 s (210 atoms, 2 k-points) on 16 vCPUs, summing to 29 min.", "r²SCAN DFPT permittivity and Born charges with their ground state (42 atoms, 36 k-points, further k-points of its own for the field's response): 1.7 min on 16 vCPUs (Intel Xeon).", "phono3py and FourPhonon, phonon Boltzmann transport with three-phonon scattering and randomly sampled four-phonon processes, after a fit of force constants to given forces (42 atoms, 125 three-phonon q-points): 7.5 min on 16 vCPUs (AMD EPYC).", "Together these used 10 vCPU-hours."]}}